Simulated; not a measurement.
{"material": "amorphous SiO₂/largely crystalline HfO₂ with an oxide layer of 75% Te and 25% Dy", "family": "dipole layers between amorphous silica and largely crystalline hafnia", "design": {"dopant": "Te", "codopant": "Dy", "share": 25}, "added_cations_1e14_per_cm2": {"Dy": 1.81, "Te": 5.44}, "method": "Learned potentials made this structure. NEP89 quenched the two films, and PET-MAD relaxed them, and then, with every mass set to 25 u, melted the middle of the stack at 5000 K, held it at 3200 K for 4.5 ps, cooled it to 1400 K in 9 ps and then to 100 K, and relaxed it. r²SCAN in our DFT code at 500 eV (PAW, Γ point, dipole correction) then relaxed it for up to 12 steps, towards 0.12 eV/Å. Atoms tagged 0 stayed where the potentials put them, and those tagged 2 moved as one body. The undoped stacks' and crystalline oxides' values were calculated beforehand in our DFT code, with the same PAW files. A threshold shift is the vacuum step of a blank, which is the same stack with a layer of HfO₂, less this stack's. The learned potential is poor for open 4f shells, so it melted Y in place of Dy, and only the DFT relaxation tells the two apart. There Dy is trivalent, with its 4f electrons held in the core, so their levels are left out of the gap.", "check_against_measurements": "This method missed its check: for six elements, differences between mean shifts were 0.32 V off, where 0.25 was allowed and predicting no change gives 0.44. That supports a large change's direction, and not its size. The other quantities are unchecked. Measured with Dy alone, in other stacks: about −0.25 V from a 1 nm cap, of which an unknown share reached the interface (Van Elshocht et al., Journal of Vacuum Science and Technology B 27, 209, 2009). No measured shift was compared for Te.", "limits": "There is no silicon channel, gate metal or fixed charge, and the layer was put at the interface by hand. The potentials have no explicit long-range electrostatics. PET-MAD's energies favour large dipoles more than r²SCAN's do, so it probably exaggerates differences between layers. The slab's free faces can set its gap. The melt's height is fixed by an assumed volume for each oxide, which the added thickness mostly repeats.", "note": "This is one small glass. Its step scatters from glass to glass by 0.6 to 1.2 V, depending on the layer, so only the mean of many is a prediction. A state's shares are as our DFT code divides it among the atoms, and another division would give other shares.", "caution": "Some of these results are doubtful; see the notes after them.", "zero_of_the_shifts": "The blank only adds HfO₂ to HfO₂, which should shift nothing, yet its vacuum step lies 0.26 ± 0.05 V from that of the stack with no layer, for an unknown cause. So the zero of these shifts is unsure by about that much, and those from the blank were mostly more negative than the measured ones.", "threshold_shift_of_all_cells_V": {"mean": -0.775, "standard_error": 0.076, "cells": 127, "mean_from_the_stack_with_no_layer": -0.503}, "r2SCAN": {"vacuum_step_hafnia_less_silica_eV": -0.837, "slab_gap_eV": 3.492, "highest_filled_state_shares": {"O": 0.95, "Si": 0.0, "Hf": 0.05, "Dy": 0.0, "Te": 0.0}, "lowest_empty_state_shares": {"O": 0.45, "Si": 0.01, "Hf": 0.04, "Dy": 0.0, "Te": 0.5}, "threshold_shift_V": -1.058, "largest_force_left_eV_per_angstrom": 0.406, "dopants": {"Dy": {"effective_coordination_number": 5.84, "oxygen_bond_angstrom": 2.281, "share_of_its_oxygens_on_Si": 0.17, "share_of_its_oxygens_on_Hf": 0.5}, "Te": {"effective_coordination_number": 3.26, "oxygen_bond_angstrom": 1.917, "share_of_its_oxygens_on_Si": 0.35, "share_of_its_oxygens_on_Hf": 0.4}}, "Si_O_Si_bridges": 44, "oxygens_on_one_Si": 8, "O_O_bonds": 0}, "structure_from_the_learned_potentials": {"cell_angstrom": [10.5, 10.5, 30.0], "elements": "O O O O Si Si O Si Si Si Si O O Si O O O O Si O O O Si O O O Si Si O Si Si Si Si O O O O Si O O O Si O Si O O O O Si O O O O O O Si Si O Si O O O O O Si O O O O Si O O Hf O O O O O O O O O O O O O O Hf O Hf O Hf O O Hf O O O O O Hf Hf O Hf O O O O O Hf O Hf Hf Hf O Hf O Hf O Hf O O O O O O Hf Hf Hf O Hf O O O Hf Hf Hf O O O O Hf Hf O O O Dy O Te Dy O O O O O Te O O O O Te Te Te Te O O O", "tags": "11100110101111110100100100100100010101110111101110000011010011101010010111211112112221122211221212112121222222211222121212121112221211212112111211111111111111111111111", "positions_angstrom": [[1.59, 4.231, 11.272], [9.492, 8.314, 14.812], [6.0, 1.021, 15.774], [1.158, 9.436, 7.392], [10.282, 9.322, 8.198], [7.481, 7.556, 11.674], [2.009, 0.179, 11.278], [3.871, 9.848, 6.706], [1.926, 4.469, 12.83], [7.702, 5.45, 6.657], [4.623, 0.0, 9.221], [6.152, 10.17, 8.608], [0.78, 5.319, 13.679], [9.544, 8.803, 13.237], [4.493, 6.838, 11.039], [7.849, 2.132, 12.646], [6.388, 6.367, 6.458], [7.377, 5.716, 16.989], [8.786, 3.986, 9.05], [4.925, 8.612, 6.536], [10.301, 4.434, 9.347], [4.45, 1.598, 9.027], [5.206, 7.167, 7.219], [10.088, 1.287, 11.433], [5.641, 7.363, 8.784], [8.546, 9.056, 5.618], [3.551, 6.942, 12.311], [4.771, 2.083, 7.514], [7.656, 3.997, 5.923], [1.278, 3.914, 9.73], [1.164, 9.407, 5.78], [3.706, 4.853, 8.114], [9.131, 0.048, 6.021], [4.912, 4.929, 9.275], [3.899, 6.18, 7.178], [7.983, 3.662, 10.453], [9.299, 10.493, 7.65], [7.906, 3.691, 12.106], [6.573, 8.045, 12.913], [4.228, 7.532, 13.677], [9.624, 7.906, 7.737], [0.772, 0.821, 10.412], [7.508, 8.631, 10.459], [8.592, 0.904, 11.916], [5.125, 10.046, 10.732], [0.422, 7.996, 5.372], [7.67, 0.637, 10.615], [6.952, 6.239, 10.846], [5.554, 6.261, 9.978], [3.931, 3.467, 7.282], [6.352, 2.299, 7.382], [4.395, 0.877, 6.471], [0.125, 0.099, 5.314], [2.744, 9.601, 5.521], [8.624, 10.13, 12.945], [2.063, 9.505, 12.422], [9.46, 7.758, 6.102], [0.17, 9.966, 9.659], [7.792, 2.586, 6.728], [8.871, 6.288, 5.881], [9.424, 4.132, 12.511], [6.888, 4.564, 12.996], [8.791, 5.087, 14.959], [8.246, 1.367, 5.739], [6.718, 9.96, 10.114], [8.867, 2.793, 7.939], [2.113, 3.057, 13.579], [2.251, 5.004, 8.813], [7.91, 5.144, 8.263], [9.938, 4.459, 13.979], [3.472, 9.816, 8.294], [1.267, 2.218, 9.629], [1.844, 2.58, 19.085], [0.635, 7.52, 19.096], [1.461, 9.482, 24.683], [3.158, 9.521, 20.697], [5.956, 3.893, 15.564], [0.895, 2.648, 17.164], [5.624, 6.048, 20.333], [6.703, 5.984, 24.686], [0.141, 6.23, 16.66], [0.751, 9.107, 17.042], [1.775, 7.732, 22.866], [9.518, 9.487, 24.633], [9.515, 5.991, 24.64], [5.72, 2.464, 20.856], [0.442, 9.356, 20.705], [5.556, 0.734, 24.254], [4.305, 4.242, 22.673], [8.147, 5.988, 23.164], [3.458, 9.583, 17.58], [4.525, 7.801, 20.529], [4.305, 0.734, 22.668], [7.031, 4.236, 22.87], [7.174, 5.917, 18.992], [7.03, 0.736, 22.87], [3.192, 5.993, 21.076], [4.261, 5.994, 24.631], [8.364, 5.933, 20.965], [5.7, 7.975, 18.443], [5.559, 4.236, 24.258], [4.519, 0.843, 20.393], [7.029, 7.736, 22.872], [4.537, 4.165, 20.489], [1.778, 0.734, 22.866], [9.558, 0.736, 22.68], [9.517, 2.486, 24.635], [6.704, 9.486, 24.686], [1.776, 4.238, 22.86], [2.893, 9.484, 23.15], [4.262, 9.487, 24.623], [10.048, 0.67, 20.621], [1.744, 9.252, 19.015], [0.313, 0.734, 24.261], [9.557, 4.238, 22.681], [5.555, 7.735, 24.258], [7.735, 9.83, 17.232], [0.313, 4.235, 24.262], [8.214, 7.694, 19.109], [0.311, 7.733, 24.264], [0.536, 4.44, 18.931], [1.46, 5.981, 24.684], [8.433, 9.421, 21.025], [1.46, 2.488, 24.677], [7.895, 2.393, 17.273], [3.144, 2.499, 21.003], [7.275, 2.441, 19.438], [2.896, 5.986, 23.153], [8.145, 9.486, 23.162], [4.263, 2.487, 24.622], [9.776, 4.267, 20.64], [6.704, 2.486, 24.682], [3.614, 1.616, 18.71], [1.07, 0.646, 19.101], [8.148, 2.486, 23.16], [9.689, 7.674, 20.582], [2.894, 2.487, 23.148], [3.102, 4.334, 19.047], [8.435, 2.607, 21.082], [9.558, 7.733, 22.68], [0.449, 2.539, 20.638], [1.819, 5.926, 19.566], [7.286, 9.599, 19.246], [4.305, 7.734, 22.67], [6.051, 0.856, 18.902], [2.411, 8.009, 11.865], [9.637, 4.234, 17.088], [5.404, 8.816, 15.638], [7.819, 0.823, 16.122], [5.022, 2.515, 17.074], [0.436, 5.94, 21.036], [9.012, 7.569, 12.29], [8.589, 0.754, 19.3], [5.875, 3.936, 18.813], [8.458, 4.256, 19.035], [4.314, 8.003, 17.117], [3.172, 7.451, 18.97], [0.561, 9.304, 13.017], [3.174, 5.475, 12.829], [5.702, 9.461, 20.595], [1.619, 2.192, 15.36], [0.652, 7.769, 15.756], [5.107, 9.226, 13.788], [6.809, 5.399, 15.007], [3.134, 9.921, 13.575], [10.346, 3.242, 15.005], [3.223, 2.87, 15.989]]}, "structure_after_r2SCAN": {"cell_angstrom": [10.5, 10.5, 30.0], "elements": "O O O O Si Si O Si Si Si Si O O Si O O O O Si O O O Si O O O Si Si O Si Si Si Si O O O O Si O O O Si O Si O O O O Si O O O O O O Si Si O Si O O O O O Si O O O O Si O O Hf O O O O O O O O O O O O O O Hf O Hf O Hf O O Hf O O O O O Hf Hf O Hf O O O O O Hf O Hf Hf Hf O Hf O Hf O Hf O O O O O O Hf Hf Hf O Hf O O O Hf Hf Hf O O O O Hf Hf O O O Dy O Te Dy O O O O O Te O O O O Te Te Te Te O O O", "tags": "11100110101111110100100100100100010101110111101110000011010011101010010111211112112221122211221212112121222222211222121212121112221211212112111211111111111111111111111", "positions_angstrom": [[1.684, 4.183, 11.257], [9.681, 8.335, 14.58], [6.543, 1.141, 15.193], [1.158, 9.436, 7.392], [10.282, 9.322, 8.198], [7.608, 7.628, 11.475], [2.115, 0.304, 11.095], [3.871, 9.848, 6.706], [1.954, 4.59, 12.795], [7.702, 5.45, 6.657], [4.655, 0.0, 9.186], [6.162, 10.21, 8.498], [0.679, 5.318, 13.512], [9.684, 8.846, 13.023], [4.573, 6.723, 11.023], [7.904, 2.128, 12.549], [6.388, 6.367, 6.458], [7.309, 5.996, 16.626], [8.786, 3.986, 9.05], [4.925, 8.612, 6.536], [10.284, 4.443, 9.408], [4.45, 1.598, 9.027], [5.206, 7.167, 7.219], [10.151, 1.38, 11.317], [5.641, 7.363, 8.784], [8.546, 9.056, 5.618], [3.631, 7.072, 12.231], [4.771, 2.083, 7.514], [7.656, 3.997, 5.923], [1.285, 3.93, 9.718], [1.164, 9.407, 5.78], [3.706, 4.853, 8.114], [9.131, 0.048, 6.021], [4.952, 4.905, 9.228], [3.899, 6.18, 7.178], [7.855, 3.593, 10.326], [9.299, 10.493, 7.65], [7.81, 3.668, 11.968], [6.698, 8.202, 12.672], [4.375, 7.738, 13.514], [9.624, 7.906, 7.737], [0.814, 0.88, 10.292], [7.646, 8.644, 10.202], [8.662, 0.943, 11.782], [5.23, 10.009, 10.65], [0.422, 7.996, 5.372], [7.742, 0.654, 10.484], [7.05, 6.266, 10.749], [5.622, 6.221, 9.938], [3.931, 3.467, 7.282], [6.352, 2.299, 7.382], [4.395, 0.877, 6.471], [0.125, 0.099, 5.314], [2.744, 9.601, 5.521], [8.74, 10.161, 12.79], [2.193, 9.621, 12.224], [9.46, 7.758, 6.102], [0.186, 9.98, 9.645], [7.792, 2.586, 6.728], [8.871, 6.288, 5.881], [9.307, 4.251, 12.245], [6.75, 4.483, 12.835], [8.743, 5.071, 14.746], [8.246, 1.367, 5.739], [6.809, 9.97, 9.964], [8.867, 2.793, 7.939], [2.38, 3.292, 13.643], [2.251, 5.004, 8.813], [7.91, 5.144, 8.263], [9.846, 4.404, 13.732], [3.472, 9.816, 8.294], [1.287, 2.264, 9.493], [2.134, 2.705, 18.766], [0.881, 7.663, 18.685], [1.694, 9.622, 24.24], [3.38, 9.658, 20.28], [5.826, 4.079, 15.442], [1.445, 2.933, 16.62], [5.848, 6.21, 19.934], [6.937, 6.124, 24.243], [0.305, 6.287, 16.352], [1.063, 9.154, 16.598], [2.009, 7.872, 22.424], [9.752, 9.627, 24.191], [9.748, 6.131, 24.198], [5.962, 2.566, 20.42], [0.677, 9.511, 20.266], [5.789, 0.874, 23.812], [4.539, 4.382, 22.23], [8.381, 6.128, 22.721], [3.716, 9.743, 17.277], [4.752, 7.953, 20.1], [4.539, 0.875, 22.225], [7.264, 4.376, 22.428], [7.376, 6.049, 18.592], [7.263, 0.876, 22.427], [3.412, 6.148, 20.632], [4.495, 6.134, 24.188], [8.602, 6.057, 20.53], [5.913, 8.154, 18.054], [5.793, 4.376, 23.815], [4.787, 0.954, 19.965], [7.263, 7.876, 22.43], [4.8, 4.312, 20.055], [2.012, 0.874, 22.423], [9.791, 0.876, 22.237], [9.751, 2.626, 24.192], [6.938, 9.626, 24.243], [2.009, 4.378, 22.418], [3.127, 9.624, 22.707], [4.496, 9.627, 24.18], [10.269, 0.806, 20.192], [1.975, 9.408, 18.592], [0.546, 0.874, 23.818], [9.79, 4.378, 22.238], [5.788, 7.875, 23.816], [8.044, 9.961, 16.812], [0.547, 4.375, 23.819], [8.451, 7.834, 18.689], [0.544, 7.873, 23.822], [0.818, 4.484, 18.525], [1.693, 6.121, 24.242], [8.674, 9.564, 20.582], [1.694, 2.628, 24.234], [8.224, 2.512, 16.856], [3.374, 2.644, 20.565], [7.517, 2.596, 18.989], [3.129, 6.126, 22.71], [8.379, 9.626, 22.719], [4.496, 2.627, 24.179], [10.011, 4.394, 20.203], [6.937, 2.626, 24.239], [3.866, 1.731, 18.323], [1.27, 0.812, 18.613], [8.381, 2.626, 22.718], [9.922, 7.811, 20.142], [3.128, 2.627, 22.705], [3.368, 4.471, 18.626], [8.666, 2.76, 20.627], [9.791, 7.873, 22.237], [0.694, 2.656, 20.274], [2.055, 6.049, 19.13], [7.533, 9.729, 18.8], [4.538, 7.874, 22.227], [6.298, 0.996, 18.41], [2.582, 8.153, 11.637], [9.978, 4.221, 16.681], [5.598, 9.094, 15.36], [8.301, 0.939, 15.714], [5.277, 2.282, 16.615], [0.667, 6.062, 20.583], [9.144, 7.63, 12.068], [8.82, 0.894, 18.872], [6.153, 4.101, 18.462], [8.722, 4.416, 18.558], [4.528, 8.17, 16.746], [3.407, 7.572, 18.526], [0.688, 9.384, 12.786], [3.084, 5.713, 12.865], [5.943, 9.621, 20.16], [1.838, 1.988, 14.995], [0.867, 7.761, 15.4], [5.261, 9.439, 13.527], [6.775, 5.489, 14.779], [3.246, 10.055, 13.366], [10.257, 3.132, 14.634], [3.608, 1.803, 15.415]]}, "notes_on_the_results": {"known_limit": "Where our DFT code holds a lanthanide's 4f shell in the core, it uses pslibrary's PAW files with an added f projector. That projector was set by agreement with VASP, so a repeat in VASP isn't wholly independent. "}, "run_times": ["melt and quench of 2 cells with the learned potential PET-MAD, 64 runs (167 atoms): 2,079 to 9,464 s each on 4 vCPUs (AMD EPYC, Intel Xeon).", "r²SCAN relaxation in our DFT code, 127 runs (167 atoms): 166 to 764 s each on 16 vCPUs (AMD EPYC, Intel Xeon).", "HSE06 single point in our DFT code, 4 runs (167 atoms): 463 to 773 s each on 16 vCPUs (AMD EPYC)."]}